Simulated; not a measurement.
{"formula": "Ca2SiSe4", "space_group": "Ama2", "property": "electric field gradients and quadrupole couplings", "method": {"name": "r²SCAN+rVV10", "program": "dft", "known_error": "In our tests on 74 crystals, 83 quadrupole couplings of various elements lay typically 10% from the measured ones, and within 25% four times in five, though small ones can be far off."}, "notes": ["The gradients are for atoms at rest. Vzz is the tensor's principal value of largest size. A coupling is the size of eQVzz/h, for the isotope's tabulated quadrupole moment Q (Stone, IAEA, INDC(NDS)-0833, 2021). A site's number counts its element's sites in the structure's order.", "The remaining notes are on the crystal's structure and ground state.", "The gap in r²SCAN+rVV10 is typically 20 to 30% too narrow, by our tests."], "caution": "Some of these results are doubtful; see the notes after them.", "structure": {"cell": {"a": 9.858, "b": 10.199, "c": 7.123}, "sites": [["Ca", "4a", 0, 0, 0], ["Ca", "4b", 0.25, 0.1943, 0.4416], ["Si", "4b", 0.25, 0.2704, 0.958], ["Se", "4b", 0.25, 0.0742, 0.802], ["Se", "4b", 0.25, 0.4324, 0.7368], ["Se", "8c", 0.0618, 0.2766, 0.1411]], "relaxed_in": "r²SCAN+rVV10", "starting_structure": "a calculated one from the Alexandria database"}, "values": {"sites": {"Ca1": {"Vzz_1e21_V_per_m2": -2.33, "asymmetry": 0.11, "Vzz_axis": "at 30° to its shortest bond (to Se)", "isotope": "43Ca", "quadrupole_coupling_size_MHz": 2.3, "highest_NQR_line_MHz": 0.493}, "Ca2": {"Vzz_1e21_V_per_m2": -3.2, "asymmetry": 0.12, "Vzz_axis": "towards a neighbouring Se", "isotope": "43Ca", "quadrupole_coupling_size_MHz": 3.15, "highest_NQR_line_MHz": 0.675}, "Si": {"Vzz_1e21_V_per_m2": 0.54, "asymmetry": 0.93}, "Se1": {"Vzz_1e21_V_per_m2": 27.1, "asymmetry": 0.07}, "Se2": {"Vzz_1e21_V_per_m2": 24.0, "asymmetry": 0.29}, "Se3": {"Vzz_1e21_V_per_m2": 25.5, "asymmetry": 0.19}}}, "ground_state": {"method": "r²SCAN+rVV10", "program": "dft", "energy_above_hull_meV_per_atom": 26, "magnetic_order": "none"}, "notes_on_the_results": {"notes": ["Where the asymmetry is near 1, Vzz's sign and axis say little.", "The remaining notes are on the crystal's structure and ground state.", "Another structure of this formula, one from the Materials Project in space group Pnma, lies 17 meV per atom below the crystal."]}, "run_times": {"this_property": ["r²SCAN+rVV10 single point with electric field gradients (14 atoms, 108 k-points): 42 s on 4 vCPUs (AMD EPYC)."]}}